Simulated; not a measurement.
{"formula": "ZnNiVO4", "space_group": "C222_1", "property": "band gap and magnetic moments under pressure", "method": {"name": "r²SCAN+U (U = 2.4 eV on Ni and 1 eV on V), from cells of slightly less and more volume with the shape and atoms relaxed, at 0 K", "program": "dft", "known_error": "In our tests of r²SCAN on nine mostly stiff crystals without moments, the gap's dE/d ln V was on average 1.0 eV from the measured one and its dE/dP 7 meV per GPa, though a soft crystal's error per GPa can be many times that, and those tests say nothing of a magnet's slopes."}, "notes": ["The remaining notes are on the crystal's structure and ground state.", "In our tests on oxides, the gap in r²SCAN with a U missed measured ones by 0.5 eV on average, and was about as often too wide as too narrow.", "r²SCAN+U can choose the wrong magnetic order, or give one to a crystal that really has none."], "values": {"gap_slope_with_pressure_meV_per_GPa": -7.8, "gap_slope_with_log_volume_eV": 1.45, "least_direct_gap_slope_with_log_volume_eV": 1.38, "log_moment_slope_with_log_volume": 0.12, "hydrostatic_bulk_modulus_GPa": 186}, "structure": {"cell": {"a": 8.218, "b": 8.427, "c": 8.386}, "sites": [["Zn", "4a", 0.2495, 0, 0], ["Zn", "4b", 0, 0.2509, 0.25], ["Ni", "8c", 0.1263, 0.1264, 0.626], ["V", "8c", 0.1287, 0.3704, 0.8773], ["O", "8c", 0.1083, 0.3722, 0.6398], ["O", "8c", 0.122, 0.1441, 0.8691], ["O", "8c", 0.121, 0.3893, 0.1067], ["O", "8c", 0.1475, 0.1172, 0.3753]], "relaxed_in": "r²SCAN+U (U = 2.4 eV on Ni and 1 eV on V)", "starting_structure": "a guess, made by putting other elements into another crystal's structure, and relaxing or resizing it with learned potentials"}, "ground_state": {"method": "r²SCAN+U", "program": "dft", "energy_above_hull_meV_per_atom": 0, "band_gap_eV": 1.33, "magnetic_order": "antiferromagnetic"}, "notes_on_the_results": {"notes": ["With 2% less and more volume (steps of 0.02 in ln V), and the shape and atoms relaxed, in the same magnetic order, the pressure changes by +3.88 and −3.54 GPa, which is a bulk modulus of 186 GPa. Each 1% of volume changes a by 0.32%, b by 0.33% and c by 0.35%.", "The r²SCAN+U gap changes by −29 meV when squeezed and by +29 meV when stretched, so dE/d ln V is 1.45 eV and dE/dP is −7.8 meV per GPa.", "The least direct gap changes by −28 meV when squeezed and by +28 meV when stretched, so its dE/d ln V is 1.38 eV and its dE/dP is −7.4 meV per GPa.", "The integral of the spin density's size, which is 0.44 μB per atom, changes by −0.23% when squeezed and by +0.23% when stretched, so d ln m/d ln V is 0.12."]}, "run_times": {"this_property": ["r²SCAN+U relaxation in a fixed cell, 6 runs (56 atoms, 96 k-points, spin-polarised): from 95 s (4 steps) to 6.4 min (7 steps) on 16 vCPUs, summing to 25 min.", "r²SCAN+U single point with band energies, 3 runs (56 atoms, 96 k-points, bands at 39 k-points, spin-polarised): 2.9 to 4.6 min each on 16 vCPUs (Intel Xeon), summing to 11 min.", "Together these used 9.5 vCPU-hours."]}}